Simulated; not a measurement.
{"formula": "MgWO4", "space_group": "P2/c", "property": "relaxed structure and ground state", "method": {"name": "MS2", "program": "VASP 6.6.1", "in_general": "The crystal is relaxed with density functional theory in VASP, a plane-wave PAW code, using MS2, a meta-GGA functional, with spin. DFT starts from a learned potential's guess (PET-MAD or PET-OMat) where that lies near the starting structure, and from the starting structure too where the guess goes far. A few collinear magnetic orders are tried wherever a moment survives, and the relaxation keeps the starting symmetry unless such an order lowers it. All this is at 0 K, for perfectly ordered crystals, without zero-point energy, spin–orbit coupling, a Hubbard U or long-range dispersion forces. VASP gives the energies, forces and stresses, and our own optimiser moves the atoms and the cell, with the stress corrected for the finite cutoff. In our tests, runs on one structure settled in states up to 0.17 eV per atom apart, and volumes were up to 8% too small."}, "values": {"volume_Å3_per_atom": 10.88, "density_g_per_cm3": 6.92, "formation_energy_eV_per_atom": -2.476, "band_gap_eV": 3.6, "least_direct_gap_eV": 3.69, "magnetic_order": "none"}, "structure": {"cell": {"a": 4.681, "b": 5.675, "c": 4.916, "beta": 90.6}, "sites": [["Mg", "2e", 0, 0.1708, 0.25], ["W", "2f", 0.5, 0.6815, 0.25], ["O", "4g", 0.2422, 0.1227, 0.5997], ["O", "4g", 0.2838, 0.3929, 0.0643]], "relaxed_in": "MS2", "starting_structure": "a measured one from the Crystallography Open Database", "before_relaxation": {"space_group": "P2/c", "cell": {"a": 4.695, "b": 5.683, "c": 4.937, "beta": 90.93}, "sites": [["Mg", "2e", 0, 0.175, 0.25], ["W", "2f", 0.5, 0.6818, 0.25], ["O", "4g", 0.245, 0.123, 0.599], ["O", "4g", 0.28, 0.394, 0.065]]}}, "measured": ["Measured at an unlisted temperature: a = 4.695 Å, b = 5.683 Å, c = 4.937 Å and β = 90.93° (Zeitschrift für Kristallographie 207, 193, 1993; COD 9013903). The relaxed volume is 0.8% smaller. In the measured cell, the relaxed fractional coordinates put every atom within 0.03 Å of its measured place."], "notes_on_the_results": {"notes": ["Relaxed MgWO₄: space group P2/c, 12 atoms in the primitive cell, 10.88 Å³ per atom, 6.92 g/cm³", "Neighbours: Mg has 6 O (2 at 2.05, 2 at 2.07 and 2 at 2.15 Å) [MgO₆ octahedron, angles 78 to 104°]. W has 6 O (2 at 1.79, 2 at 1.90 and 2 at 2.13 Å) [WO₆ octahedron, uneven bonds, angles 75 to 103°]. O1 has 1 W at 1.79 Å and 2 Mg at 2.07 and 2.15 Å. O2 has 2 W at 1.90 and 2.13 Å and 1 Mg at 2.05 Å. The shortest Mg–Mg distance is 3.13 Å, W–W 3.21 Å and Mg–W 3.48 Å.", "Formation energy: −2.476 eV per atom, from hcp Mg (space group P6_3/mmc), bcc W (space group Im-3m) and O₂ molecules.", "Magnetism: no moments survive from a start with parallel spins.", "Band gap (MS2): 3.60 eV, indirect, from a point near k = (0.3, 0.03, −0.28) to the zone-boundary point k = (0, 0.5, 0). The least direct gap is 3.69 eV, at the zone-boundary point k = (0, 0.5, 0). Here k is in the reciprocal axes of the conventional cell."]}, "run_times": {"this_calculation": ["VASP, MS2 single point, 2 runs (12 atoms): 3.9 min (36 k-points, spin-polarised, light settings) and 5.5 min (144 k-points) on 4 vCPUs.", "The learned potential PET-OMat, finite-difference Hessian to precondition DFT's relaxation (12 atoms): 10 s on 4 vCPUs (AMD EPYC).", "VASP, MS2 relaxation (12 atoms, 36 k-points, 4 steps): 2.6 min on 16 vCPUs (AMD EPYC).", "VASP, MS2 single point with band energies (12 atoms, 72 k-points, bands at 223 k-points): 4.8 min on 16 vCPUs (AMD EPYC).", "Together these used 2.6 vCPU-hours."]}}